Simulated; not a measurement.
{"formula": "BaCuBi3", "space_group": "Pmn2_1", "property": "electric field gradients and quadrupole couplings", "method": {"name": "r²SCAN+rVV10", "program": "dft", "known_error": "In our tests on 74 crystals, 83 quadrupole couplings of various elements lay typically 10% from the measured ones, and within 25% four times in five, though small ones can be far off."}, "notes": ["The gradients are for atoms at rest. Vzz is the tensor's principal value of largest size. A coupling is the size of eQVzz/h, for the isotope's tabulated quadrupole moment Q (Stone, IAEA, INDC(NDS)-0833, 2021, and for Bi arXiv:2503.19488). A site's number counts its element's sites in the structure's order. The gradients are calculated with harder PAW data than usual, which can change the gradients at elements other than Bi by about a tenth.", "Spin–orbit coupling is left out, which can move the gradients at and beside Bi. In our tests it moved some heavy elements' by next to nothing, and Bi's in Bi₂Se₃ by over half."], "caution": "Some of these results are doubtful; see the notes after them.", "values": {"sites": {"Ba": {"Vzz_1e21_V_per_m2": 4.99, "asymmetry": 0.21, "isotope": "137Ba", "quadrupole_coupling_size_MHz": 28.5, "highest_NQR_line_MHz": 14.4}, "Cu": {"Vzz_1e21_V_per_m2": -1.17, "asymmetry": 0.0, "isotope": "63Cu", "quadrupole_coupling_size_MHz": 6.21, "highest_NQR_line_MHz": 3.11}, "Bi1": {"Vzz_1e21_V_per_m2": 87.8, "asymmetry": 0.31, "Vzz_axis": "at 73° to its shortest bond (to Cu)", "isotope": "209Bi", "quadrupole_coupling_size_MHz": 896, "highest_NQR_line_MHz": 148}, "Bi2": {"Vzz_1e21_V_per_m2": 37.5, "asymmetry": 0.26, "Vzz_axis": "at 75° to its shortest bond (to Cu)", "isotope": "209Bi", "quadrupole_coupling_size_MHz": 383, "highest_NQR_line_MHz": 63.5}}}, "structure": {"cell": {"a": 6.992, "b": 6.537, "c": 6.621}, "sites": [["Ba", "2a", 0, 0.1582, 0], ["Cu", "2a", 0, 0.6202, 0.2714], ["Bi", "2a", 0, 0.901, 0.5547], ["Bi", "4b", 0.2424, 0.3381, 0.4595]], "relaxed_in": "r²SCAN+rVV10", "starting_structure": "a calculated one from the Alexandria database"}, "ground_state": {"method": "r²SCAN+rVV10", "program": "dft", "energy_above_hull_meV_per_atom": 131, "magnetic_order": "none"}, "notes_on_the_results": {"notes": ["By Löwdin's projections, Bi1's p orbital along the axis of Vzz holds 0.88 electrons, and the two across it 1.24 each on average; Bi2's p orbital along the axis of Vzz holds 1.00 electrons, and the two across it 1.18 each on average. These counts move charge from anions to cations, so they compare only between sites with like neighbours, and to about 0.03 electron. In our tests such counts followed large changes of a gradient, but not always those of about 10%.", "At Ba and Cu, a coarser mesh of k-points may change the gradient by up to a quarter, or by 0.04 × 10²¹ V/m² where it is small."]}, "run_times": {"this_property": ["r²SCAN+rVV10 single point with electric field gradients, 2 runs (10 atoms, 800 eV cutoff): 2.2 min (588 k-points) and 4.2 min (1,296 k-points) on 16 vCPUs (Intel Xeon).", "r²SCAN+rVV10 single point (10 atoms, 300 k-points): 36 s on 16 vCPUs (Intel Xeon).", "Together these used 1.9 vCPU-hours."]}}